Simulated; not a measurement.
{"material": "amorphous As₃₁Ge₂₈Se₂₅Te₁₆", "family": "infrared chalcogenide glasses", "design": {"base": "Ge", "second": "Se", "second_percent": 25, "third": "As", "third_percent": 31, "fourth": "Te", "fourth_percent": 16}, "nominal_atomic_percent": {"As": 31.0, "Ge": 28.0, "Se": 25.0, "Te": 16.0}, "method": "One cell of this glass, which learned potentials quenched from the melt and DFT then relaxed. One cell's values scatter about the glass's. The melts were cooled under a load, which was chosen to bring six trial glasses near their measured densities. So fast a quench leaves more disorder than a real glass has, and the composition may really crystallise or unmix. VASP then calculated the cells in r²SCAN+rVV10 at one k-point, without spin. A cell counts as relaxed if no force is over 0.15 eV/Å. A learned potential proposes how the ions follow a strain or a field, and directions in which it slides are pinned. That can leave one cell's modulus a fifth too high. The moduli are Voigt's averages, an upper bound. Neighbours are counted within 0.4 Å of the sum of their covalent radii but not across four-membered rings, and their means are over the atoms. The mean bond length averages each kind of bond's median. The formation energy is from the elements' crystals and molecules, whose runs had their own cutoff and k-meshes, with no correction. The electrons' responses are plain r²SCAN's. The spectrum is of independent electrons on a finer mesh, with the empty bands raised by HSE06's shift. Tauc's line is fitted where α is 100,000 to 400,000 per cm. The index is at 1550 nm, from that spectrum alone. The index leaves out the defects' absorption, below the Tauc gap or under 0.25 eV in r²SCAN. A nearly gapless cell's index can be a fifth from the others'.", "check_against_measurements": {"summary": "Against measurements on chalcogenide films and glasses, this method's mean error, and its root-mean-square error in a change, were: density 3% low and 4% (32 cases, and 1 with no value); Young's modulus 14% low and 20% (32 cases); index 7% high and 11% (18 cases); dielectric constant κ 4% high and 24% (8 cases, and 2 with no value); Tauc gap 22% low and 29% (27 cases). Over amorphous materials of all sorts, they were 1% high and 2% for 50 bond lengths, and 1% high and 13% for 53 coordination numbers. Between like materials the Tauc gap did no better than predicting no change. There were too few cases to judge dielectric constant κ. No formation energy or thermal conductivity was compared.", "properties": {"density": {"bar": "met", "least_change_taken_as_resolved": "10%"}, "Young's modulus": {"bar": "missed, with an error in a change of 20%, against a bar of 13% and 44% for predicting no change", "least_change_taken_as_resolved": "22%"}, "refractive index": {"bar": "missed, with an error in a change of 11%, against a bar of 3.5% and 22% for predicting no change", "least_change_taken_as_resolved": "13%"}, "mean bond length": {"bar": "missed, with an error in a change of 2.7% among films, against a bar of 2% and 22% for predicting no change", "least_change_taken_as_resolved": "4%"}, "mean coordination number": {"bar": "missed, with an error in a change of 13% (15% among films), against a bar of 10% and 69% for predicting no change", "least_change_taken_as_resolved": "17%"}}, "failed": {"Tauc gap, between like materials": "an error in a change of 29%, against a bar of 9% and 24% for predicting no change"}}, "atoms_in_the_cell": {"As": 32, "Ge": 29, "Se": 26, "Te": 16}, "density_g_per_cm3": 4.701, "youngs_modulus_gpa": 19.456, "mean_coordination": 2.932, "mean_bond_length_angstrom": 2.496, "formation_energy_ev_per_atom": -0.005, "bulk_modulus_gpa": 16.269, "shear_modulus_gpa": 7.479, "failures": [], "structure_from_the_learned_potential": {"cubic_cell_side_angstrom": 14.37, "positions_angstrom": {"As": [[8.161, 10.815, 12.051], [11.336, 4.188, 10.653], [8.531, 6.875, 0.794], [8.276, 2.134, 5.471], [3.527, 0.992, 2.894], [5.502, 0.184, 4.195], [13.36, 1.448, 0.493], [8.965, 6.923, 8.242], [6.733, 13.817, 13.382], [4.299, 1.954, 13.099], [1.623, 13.848, 11.755], [7.656, 8.99, 8.576], [9.029, 7.031, 12.728], [3.146, 3.19, 3.901], [13.642, 3.96, 0.943], [9.459, 10.059, 14.066], [10.834, 1.178, 9.447], [5.748, 1.135, 0.579], [7.359, 9.109, 0.695], [4.994, 0.814, 6.527], [10.633, 8.282, 7.103], [9.432, 10.114, 10.005], [5.6, 0.622, 11.46], [12.821, 2.153, 10.639], [9.953, 12.175, 0.869], [2.353, 0.597, 13.843], [6.957, 4.167, 5.008], [1.608, 1.334, 4.38], [2.336, 6.231, 11.143], [12.548, 11.998, 7.889], [10.03, 10.153, 5.611], [7.188, 8.641, 12.372]], "Ge": [[0.317, 8.213, 3.769], [7.302, 10.559, 2.718], [1.051, 7.958, 12.437], [10.608, 2.807, 5.82], [2.81, 10.071, 9.69], [3.981, 4.606, 7.527], [6.902, 3.631, 8.824], [4.612, 8.773, 4.999], [4.783, 3.13, 5.717], [1.121, 0.446, 8.18], [2.65, 0.227, 6.269], [7.227, 5.483, 7.121], [6.688, 5.215, 0.486], [7.692, 9.936, 5.018], [12.072, 5.851, 3.291], [11.418, 2.828, 3.516], [4.766, 12.274, 4.721], [6.429, 7.719, 10.227], [11.672, 11.298, 2.432], [13.194, 5.736, 10.861], [2.898, 6.202, 1.516], [7.255, 5.735, 11.559], [11.832, 1.207, 7.207], [3.955, 13.198, 11.365], [11.875, 1.946, 12.912], [1.465, 6.944, 8.911], [11.136, 13.129, 9.556], [14.105, 12.088, 2.335], [11.722, 6.689, 5.592]], "Se": [[6.177, 11.209, 6.379], [0.345, 12.639, 8.747], [10.249, 4.609, 2.404], [13.65, 3.824, 3.448], [5.347, 5.517, 12.946], [10.99, 4.17, 13.051], [13.094, 10.762, 0.513], [7.945, 12.77, 2.085], [2.958, 12.89, 0.549], [2.217, 8.901, 7.738], [0.742, 4.403, 11.157], [5.156, 6.676, 7.427], [0.957, 10.446, 3.738], [13.805, 7.776, 5.938], [9.016, 12.218, 8.908], [13.483, 7.192, 9.007], [2.199, 1.215, 10.191], [6.845, 7.77, 4.544], [12.012, 13.475, 6.097], [8.028, 3.611, 10.881], [5.115, 5.477, 2.222], [2.607, 12.278, 5.683], [11.406, 4.722, 6.997], [4.614, 3.55, 9.544], [1.716, 5.163, 7.344], [4.806, 10.628, 2.937]], "Te": [[13.49, 7.267, 1.659], [0.866, 10.377, 11.41], [4.887, 11.837, 13.536], [4.221, 12.138, 9.064], [9.827, 0.356, 12.739], [14.07, 2.464, 7.403], [11.482, 0.672, 2.158], [12.881, 7.442, 12.774], [4.239, 8.67, 11.297], [2.553, 6.793, 4.037], [7.817, 2.783, 0.467], [7.897, 1.384, 7.953], [11.613, 12.684, 12.071], [10.66, 9.002, 3.345], [2.343, 8.462, 0.303], [1.865, 3.986, 0.561]]}}, "structure_relaxed_by_dft": {"cubic_cell_side_angstrom": 14.482, "positions_angstrom": {"As": [[8.1, 10.7, 12.117], [11.324, 4.204, 10.765], [8.388, 6.813, 0.787], [8.442, 2.363, 5.358], [3.635, 1.196, 2.834], [5.666, 0.468, 4.133], [13.346, 1.361, 0.505], [9.086, 6.97, 8.324], [6.735, 13.748, 13.366], [4.271, 1.85, 13.225], [1.576, 13.85, 11.812], [7.725, 8.992, 8.732], [9.034, 6.796, 12.853], [3.152, 3.361, 3.858], [13.824, 3.851, 0.92], [9.38, 9.979, 14.159], [10.867, 1.158, 9.496], [5.754, 0.909, 0.544], [7.185, 9.104, 0.618], [5.156, 1.056, 6.467], [10.683, 8.35, 7.08], [9.529, 10.069, 10.187], [5.507, 0.508, 11.542], [12.831, 2.162, 10.727], [9.91, 12.151, 0.729], [2.246, 0.525, 13.921], [7.093, 4.419, 5.093], [1.715, 1.418, 4.359], [2.258, 6.243, 11.283], [12.677, 12.16, 7.906], [10.257, 10.094, 5.432], [7.244, 8.467, 12.472]], "Ge": [[0.68, 8.414, 3.926], [7.328, 10.601, 2.69], [1.006, 7.969, 12.618], [10.81, 2.991, 5.77], [2.799, 10.043, 9.871], [4.029, 4.625, 7.606], [7.057, 3.529, 8.916], [4.582, 9.361, 5.311], [4.861, 3.356, 5.658], [1.231, 0.444, 8.213], [2.823, 0.393, 6.292], [7.311, 5.493, 7.335], [6.512, 5.133, 0.607], [7.84, 10.228, 5.041], [11.878, 6.658, 3.201], [11.679, 3.171, 3.495], [5.076, 12.659, 4.745], [6.424, 7.585, 10.3], [11.686, 11.356, 2.322], [13.208, 5.764, 10.975], [2.592, 5.829, 1.884], [7.206, 5.544, 11.697], [11.848, 1.239, 7.22], [3.908, 13.153, 11.464], [11.9, 1.924, 13.016], [1.425, 6.914, 9.037], [11.275, 13.218, 9.631], [14.242, 12.14, 2.16], [11.946, 6.795, 5.668]], "Se": [[6.778, 11.944, 6.314], [0.486, 12.679, 8.501], [10.349, 4.923, 2.478], [13.948, 3.756, 3.362], [5.274, 5.402, 13.084], [10.997, 4.148, 13.175], [13.135, 10.78, 0.443], [7.962, 12.811, 1.975], [3.016, 13.024, 0.614], [2.278, 8.855, 7.896], [0.652, 4.443, 11.274], [5.236, 6.672, 7.757], [1.015, 10.725, 3.739], [13.863, 8.213, 5.933], [9.225, 12.121, 8.94], [13.54, 7.146, 9.067], [2.102, 1.215, 10.365], [6.728, 8.133, 5.0], [11.958, 13.584, 6.139], [7.984, 3.37, 11.09], [5.115, 5.803, 2.357], [2.95, 12.537, 5.785], [11.698, 4.82, 7.072], [4.712, 3.297, 9.452], [1.729, 5.077, 7.524], [4.893, 10.928, 3.076]], "Te": [[14.122, 7.32, 1.795], [0.786, 10.362, 11.515], [4.837, 11.821, 13.692], [4.226, 12.091, 9.15], [9.892, 0.251, 12.844], [14.171, 2.362, 7.356], [11.327, 0.989, 2.142], [12.95, 7.428, 12.966], [4.318, 8.693, 11.457], [3.021, 7.319, 4.415], [7.712, 2.723, 0.653], [8.124, 1.435, 7.787], [11.694, 12.72, 12.155], [10.457, 8.948, 3.017], [2.306, 8.247, 0.386], [1.853, 3.673, 0.244]]}}, "run_times": ["melt and quench on a learned NEP in LAMMPS, and an anneal on PET-MAD-S 1.6, 6 runs (97 to 103 atoms): 826 to 996 s each on 4 vCPUs (AMD EPYC, Intel Xeon).", "r²SCAN+rVV10 relaxation in VASP, 6 runs (97 to 103 atoms): 341 to 1,069 s each on 16 vCPUs (AMD EPYC, Intel Xeon).", "r²SCAN response to a field in VASP, 4 runs (97 to 103 atoms): 1,188 to 3,078 s each on 16 vCPUs (AMD EPYC, Intel Xeon).", "r²SCAN+rVV10 force constants in VASP, 4 runs (97 to 103 atoms): 431 to 628 s each on 16 vCPUs (AMD EPYC, Intel Xeon).", "r²SCAN+rVV10 elastic constants in VASP, 6 runs (97 to 103 atoms): 643 to 1,294 s each on 16 vCPUs (AMD EPYC, Intel Xeon).", "HSE06 levels in VASP, 4 runs (97 to 103 atoms): 194 to 292 s each on 16 vCPUs (AMD EPYC, Intel Xeon).", "r²SCAN optical spectrum in VASP, 4 runs (97 to 103 atoms): 393 to 753 s each on 16 vCPUs (AMD EPYC, Intel Xeon)."]}